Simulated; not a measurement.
{"formula": "Fr2SeI4", "space_group": "I4/mmm", "property": "electric field gradients and quadrupole couplings", "method": {"name": "r²SCAN+rVV10", "program": "dft", "known_error": "In our tests on 74 crystals, 83 quadrupole couplings of various elements lay typically 10% from the measured ones, and within 25% four times in five, though small ones can be far off."}, "notes": ["The gradients are for atoms at rest. Vzz is the tensor's principal value of largest size. A coupling is the size of eQVzz/h, for the isotope's tabulated quadrupole moment Q (Stone, IAEA, INDC(NDS)-0833, 2021).", "Spin–orbit coupling is left out, which can move the gradients at and beside I. In our tests it moved some heavy elements' by next to nothing, and Bi's in Bi₂Se₃ by over half.", "We haven't compared a gradient at Fr with measurement, so the known error doesn't cover it.", "The remaining notes are on the crystal's structure and ground state.", "Nearly all the compounds of Fr from which the hull is built are copies of like elements' compounds, so a missing competing phase is likelier than usual.", "The gap of a halide in r²SCAN+rVV10 is typically 25 to 35% too narrow, by our tests."], "structure": {"cell": {"a": 8.334, "c": 10.472}, "sites": [["Fr", "4d", 0, 0.5, 0.25], ["Se", "2a", 0, 0, 0], ["I", "8h", 0.2403, 0.2403, 0]], "relaxed_in": "r²SCAN+rVV10", "starting_structure": "a guess, made by putting other elements into another crystal's structure, with its cell estimated from like compounds, by learned potentials and a fit to DFT's volumes"}, "values": {"sites": {"Fr": {"Vzz_1e21_V_per_m2": -6.79, "asymmetry": 0.0}, "Se": {"Vzz_1e21_V_per_m2": -89.4, "asymmetry": 0.0}, "I": {"Vzz_1e21_V_per_m2": 59.4, "asymmetry": 0.04, "Vzz_axis": "at right angles to c (towards a neighbouring Se)", "isotope": "127I", "quadrupole_coupling_size_MHz": 988, "highest_NQR_line_MHz": 296}}}, "ground_state": {"method": "r²SCAN+rVV10", "program": "dft", "energy_above_hull_meV_per_atom": 64, "magnetic_order": "none"}, "notes_on_the_results": {"notes": ["Among the atoms of I, Vzz lies along 2 different directions.", "By Löwdin's projections, I's p orbital along the axis of Vzz holds 1.50 electrons, and the two across it 1.94 each on average. These counts move charge from anions to cations, so they compare only between sites with like neighbours, and to about 0.03 electron. In our tests such counts followed large changes of a gradient, but not always those of about 10%."]}, "run_times": {"this_property": ["r²SCAN+rVV10 single point with electric field gradients (7 atoms, 5×5×5 k-mesh): 36 s on 4 vCPUs (Intel Xeon).", "r²SCAN+rVV10 single point (7 atoms, 5×5×5 k-mesh): 52 s on 4 vCPUs (Intel Xeon).", "Together these used 5.9 vCPU-minutes."]}}